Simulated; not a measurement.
{"formula": "TaO(PO4)", "space_group": "Cc", "property": "electric field gradients and quadrupole couplings", "method": {"name": "r²SCAN", "program": "dft", "known_error": "In our tests on 74 crystals, 83 quadrupole couplings of various elements lay typically 10% from the measured ones, and within 25% four times in five, though small ones can be far off."}, "notes": ["The gradients are for atoms at rest. Vzz is the tensor's principal value of largest size. A coupling is the size of eQVzz/h, for the isotope's tabulated quadrupole moment Q (Stone, IAEA, INDC(NDS)-0833, 2021). A site's number counts its element's sites in the structure's order.", "Spin–orbit coupling is left out, which can move the gradients at and beside Ta. In our tests it moved some heavy elements' by next to nothing, and Bi's in Bi₂Se₃ by over half.", "The remaining notes are on the crystal's structure and ground state.", "In a wide-gap oxide of Ti, V, Nb, Ta, Mo or W, the gap in r²SCAN is typically 0 to 15% below the measured edge of absorption, by our tests."], "caution": "Some of these results are doubtful; see the notes after them.", "structure": {"cell": {"a": 7.442, "b": 7.404, "c": 7.486, "beta": 120.39}, "sites": [["Ta", "4a", 0, 0.247, 0], ["P", "4a", 0.2432, 0.3734, 0.7435], ["O", "4a", 0.0731, 0.4941, 0.5761], ["O", "4a", 0.149, 0.2538, 0.8406], ["O", "4a", 0.2447, 0.1791, 0.2448], ["O", "4a", 0.337, 0.2547, 0.6453], ["O", "4a", 0.4144, 0.4925, 0.9125]], "relaxed_in": "r²SCAN", "starting_structure": "a calculated one from the Open Quantum Materials Database"}, "values": {"sites": {"Ta": {"Vzz_1e21_V_per_m2": -36.9, "asymmetry": 0.26, "isotope": "181Ta", "quadrupole_coupling_size_MHz": 2827, "highest_NQR_line_MHz": 602}, "P": {"Vzz_1e21_V_per_m2": 1.12, "asymmetry": 0.82}, "O1": {"Vzz_1e21_V_per_m2": 9.64, "asymmetry": 0.05, "Vzz_axis": "towards a neighbouring P", "isotope": "17O", "quadrupole_coupling_size_MHz": 5.97, "highest_NQR_line_MHz": 1.79}, "O2": {"Vzz_1e21_V_per_m2": 10.1, "asymmetry": 0.18, "Vzz_axis": "towards a neighbouring P", "isotope": "17O", "quadrupole_coupling_size_MHz": 6.25, "highest_NQR_line_MHz": 1.86}, "O3": {"Vzz_1e21_V_per_m2": 0.57, "asymmetry": 0.37, "Vzz_axis": "at 79° to its shortest bond (to Ta)", "isotope": "17O", "quadrupole_coupling_size_MHz": 0.353, "highest_NQR_line_MHz": 0.103}, "O4": {"Vzz_1e21_V_per_m2": 10.1, "asymmetry": 0.18, "Vzz_axis": "towards a neighbouring P", "isotope": "17O", "quadrupole_coupling_size_MHz": 6.25, "highest_NQR_line_MHz": 1.86}, "O5": {"Vzz_1e21_V_per_m2": 9.58, "asymmetry": 0.03, "Vzz_axis": "towards a neighbouring P", "isotope": "17O", "quadrupole_coupling_size_MHz": 5.93, "highest_NQR_line_MHz": 1.78}}}, "ground_state": {"method": "r²SCAN", "program": "dft", "energy_above_hull_meV_per_atom": 20, "magnetic_order": "none"}, "notes_on_the_results": {"notes": ["By Löwdin's projections, O1's p orbital along the axis of Vzz holds 1.54 electrons, and the two across it 1.76 each on average; O2's p orbital along the axis of Vzz holds 1.54 electrons, and the two across it 1.77 each on average; O4's p orbital along the axis of Vzz holds 1.54 electrons, and the two across it 1.77 each on average. These counts move charge from anions to cations, so they compare only between sites with like neighbours, and to about 0.03 electron. In our tests such counts followed large changes of a gradient, but not always those of about 10%.", "Where the asymmetry is near 1, Vzz's sign and axis say little.", "The remaining notes are on the crystal's structure and ground state.", "The crystal lies 20 meV per atom above another structure of this formula, one from the Materials Project in space group Pnma."]}, "run_times": {"this_property": ["r²SCAN single point with electric field gradients (14 atoms, 243 k-points): 9 s on 16 vCPUs (AMD EPYC).", "r²SCAN single point (14 atoms, 243 k-points): 12 s on 16 vCPUs (AMD EPYC).", "Together these used 5.6 vCPU-minutes."]}}